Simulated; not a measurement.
{"formula": "KLaF4", "space_group": "Pnma", "property": "relaxed structure and formation energy", "method": {"name": "r²SCAN", "program": "dft", "known_error": "On oxides and halides in our tests, it missed measured formation enthalpies by 0.07 eV per atom and volumes by 1% on average. Its competing phases and elements may have used any of our builds. Put on one zero, their energies agreed within 0.13 meV per atom in nine of ten, but about one magnetic run in fifty ended in another state."}, "notes": ["A learned potential took the relaxation's first steps, and DFT finished it. No distortion of lower symmetry was looked for, except any that an order of spins or orbitals brings, so the crystal may be unstable against one.", "The hull is built from a list of measured and predicted phases of these elements, in the same method. Most of those were relaxed by a learned potential and then loosely by DFT, which in a few left the potential's cell as it was.", "A label such as F1 counts that element's sites, in the structure's order.", "The formation energy is relative to bcc K, double hcp La and F₂ molecules.", "The relaxed crystal is itself among the listed phases, one from the Materials Project.", "The gap of a halide in r²SCAN is typically 25 to 35% too narrow, by our tests."], "structure": {"cell": {"a": 6.315, "b": 3.841, "c": 15.616}, "sites": [["K", "4c", 0.2223, 0.25, 0.2022], ["La", "4c", 0.2516, 0.25, 0.9373], ["F", "4c", 0.0053, 0.25, 0.06], ["F", "4c", 0.0872, 0.25, 0.8029], ["F", "4c", 0.1021, 0.25, 0.3632], ["F", "4c", 0.1379, 0.25, 0.5372]], "relaxed_in": "r²SCAN", "before_relaxation": {"source": "a calculated one from the Materials Project", "space_group": "Pnma", "cell": {"a": 6.296, "b": 3.835, "c": 15.588}, "sites": [["K", "4c", 0.2225, 0.25, 0.2023], ["La", "4c", 0.2515, 0.25, 0.9373], ["F", "4c", 0.0054, 0.25, 0.0601], ["F", "4c", 0.0858, 0.25, 0.8029], ["F", "4c", 0.102, 0.25, 0.3634], ["F", "4c", 0.1385, 0.25, 0.5371]]}}, "values": {"formation_energy_eV_per_atom": -4.025, "energy_above_hull_meV_per_atom": 0, "cohesive_energy_eV_per_atom": 5.41, "band_gap_eV": 7.19, "gap_is_direct": false, "least_direct_gap_eV": 7.23, "density_g_per_cm3": 4.45, "volume_Å3_per_atom": 15.78, "magnetic_order": "none", "dimensions_of_bonding": 3, "is_polar": false, "nearest_neighbours_Å": {"La–F": 2.34, "K–F": 2.61}, "neighbours": {"K": "9 F (7 at 2.61 to 2.76 and 2 at 3.33 Å)", "La": "9 F at 2.34 to 2.57 Å", "F1": "3 La (1 at 2.47 and 2 at 2.51 Å) and 1 K at 2.61 Å", "F2": "1 La at 2.34 Å and 4 K (2 at 2.74 and 2 at 2.76 Å)", "F3": "2 La at 2.43 Å and 2 K at 2.61 and 2.63 Å", "F4": "3 La (1 at 2.47 and 2 at 2.57 Å) and 2 K at 3.33 Å"}, "shortest_distances_of_other_pairs_Å": {"K–K": 3.49, "La–La": 3.84}, "lowest_mixture_of_other_formulas": [{"formula": "K2LaF5", "space_group": "Pnma", "share_of_atoms": 0.667, "formation_energy_eV_per_atom": -3.728, "structure_is_by_analogy": true}, {"formula": "LaF3", "space_group": "P-3c1", "share_of_atoms": 0.333, "formation_energy_eV_per_atom": -4.508, "structure_is_from": "the Materials Project"}], "energy_above_that_mixture_meV_per_atom": -37}, "notes_on_the_results": {"notes": ["Through its 9 F, La shares faces with 2 La, and edges with 4 La. That count leaves out K.", "Another structure of this formula, one from the Materials Project in space group Cm, lies 4 meV per atom above the crystal, which counts as a tie, and its volume is about 2% smaller.", "No moments survive from a start with parallel spins.", "The band gap is indirect, from a point near k = (0, 0.24, 0) to the zone-boundary point k = (0, 0.5, 0). The least direct gap lies at a point near k = (0, 0.29, 0). Here k is in the reciprocal axes of the conventional cell."]}, "run_times": {"relaxation_and_ground_state": ["The learned potential PET-MAD, first guess at the structure, which DFT may not use (24 atoms): 13 s on 4 vCPUs (AMD EPYC).", "r²SCAN single point, 2 runs (24 atoms): 31 s (24 k-points, spin-polarised) and 58 s (100 k-points) on 4 vCPUs (Intel Xeon).", "r²SCAN relaxation (24 atoms, 24 k-points, 4 steps): 6 s on 16 vCPUs (AMD EPYC).", "r²SCAN single point with band energies, 2 runs (24 atoms, 24 k-points): 9 s (bands at 58 k-points) and 9 s (bands at 20 k-points) on 16 vCPUs.", "Together these used 13 vCPU-minutes."]}}